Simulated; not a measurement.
{"material": "amorphous SiO₂/largely crystalline HfO₂ with an oxide layer of P, at 3.6×10¹⁴ cations/cm²", "family": "thinner and thicker dipole layers between amorphous silica and largely crystalline hafnia", "design": {"dopant": "P", "codopant": null, "share": 50, "cations": 4}, "added_cations_1e14_per_cm2": {"P": 3.63}, "method": "Learned potentials made this structure. NEP89 quenched the two films, and PET-MAD relaxed them, and then, with every mass set to 25 u, melted the middle of the stack at 5000 K, held it at 3200 K for 4.5 ps, cooled it to 1400 K in 9 ps and then to 100 K, and relaxed it. r²SCAN at 500 eV (PAW, Γ point, dipole correction) then relaxed it for up to 12 steps, towards 0.12 eV/Å. Atoms tagged 0 stayed where the potentials put them, and those tagged 2 moved as one body. The undoped stacks' and crystalline oxides' values were calculated beforehand in the DFT code, with the same PAW files. A threshold shift is the vacuum step of a blank, which is the same stack with a layer of HfO₂, less this stack's. In trials with P alone, at eight cations a cell, no chain of bonds joined the silica to the hafnia in 3 of 16 cells. The shift of such a cell is that of two separate faces with the oxide between them, and not of a bonded gate stack. The blank's layer has as many cations as this one. What HSE06 adds to the blank is taken from a blank with eight. No cell was tested for whether bonds still join the silica to the hafnia.", "check_against_measurements": "At this dose the method failed its check. With La, Al and Y, mean shifts from the blank were 0.165 V off, where predicting no shift gives 0.166, though the three came out in the measured order. From the stack with no layer, which wasn't the check's zero, they were 0.05 V off. The measured values were interpolated or scaled from other doses, and the other elements and quantities are unchecked at this one. No measured shift was compared for P.", "limits": "There is no silicon channel, gate metal or fixed charge, and the layer was put at the interface by hand. The potentials have no explicit long-range electrostatics. PET-MAD's energies favour large dipoles more than r²SCAN's do, so it probably exaggerates differences between layers. The slab's free faces can set its gap. The melt's height is fixed by an assumed volume for each oxide, which the added thickness mostly repeats.", "note": "This is one small glass. Its step scatters from glass to glass by 0.6 to 1.2 V, depending on the layer, so only the mean of many is a prediction. A state's shares are as the DFT code divides it among the atoms, and another division would give other shares.", "zero_of_the_shifts": "The blank only adds HfO₂ to HfO₂, which should shift nothing, yet its vacuum step lies 0.21 ± 0.05 V from that of the stack with no layer, for an unknown cause. So the zero of these shifts is unsure by about that much, and those from the blank were mostly more negative than the measured ones.", "threshold_shift_of_all_cells_V": {"mean": -0.43, "standard_error": 0.091, "cells": 123, "mean_from_the_stack_with_no_layer": -0.207}, "r2SCAN": {"vacuum_step_hafnia_less_silica_eV": -1.225, "slab_gap_eV": 4.016, "highest_filled_state_shares": {"O": 0.93, "Si": 0.07, "Hf": 0.0, "P": 0.0}, "lowest_empty_state_shares": {"O": 0.39, "Si": 0.0, "Hf": 0.61, "P": 0.01}, "threshold_shift_V": -0.39, "largest_force_left_eV_per_angstrom": 0.11, "dopants": {"P": {"effective_coordination_number": 3.91, "oxygen_bond_angstrom": 1.535, "share_of_its_oxygens_on_Si": 0.07, "share_of_its_oxygens_on_Hf": 0.87}}, "Si_O_Si_bridges": 42, "oxygens_on_one_Si": 11, "O_O_bonds": 0}, "structure_from_the_learned_potentials": {"cell_angstrom": [10.5, 10.5, 29.0], "elements": "O O Si O O O O Si O O O Si O O O Si O Si Si O O O O O O O Si O Si Si O O O Si O O Si O Si O Si O O O O Si O O Si O Si O O O O Si O O Si O O Si Si O O Si Si O Si Si O O O O Hf O O O O O O O O O Hf Hf O Hf Hf O O Hf O Hf O O O Hf O Hf Hf O O O O O O Hf Hf O O O Hf Hf O O Hf O Hf O O Hf O O O Hf O O O O Hf Hf O Hf O O O Hf O O O O Hf Hf O O P O O O P O O O O P P O", "tags": "10001001100001100100101100100110101011111001100111110011100001001111001122121112221222121112211211212121222122111212121122221221111222112111212111111111111111", "positions_angstrom": [[6.327, 9.209, 10.125], [10.329, 9.98, 5.708], [3.38, 1.358, 6.412], [6.757, 5.049, 8.605], [0.942, 9.408, 10.045], [6.169, 8.656, 5.908], [4.841, 9.188, 8.091], [2.19, 9.304, 11.053], [3.112, 1.375, 15.771], [3.032, 5.545, 5.483], [8.821, 7.913, 5.784], [7.364, 7.682, 6.452], [7.902, 3.769, 6.636], [7.803, 7.295, 10.568], [3.01, 2.144, 10.596], [0.332, 0.782, 6.527], [10.494, 8.426, 7.817], [4.112, 2.099, 9.427], [10.331, 9.633, 8.906], [9.469, 2.91, 8.632], [9.024, 5.077, 10.222], [4.723, 3.605, 9.232], [5.969, 4.962, 11.299], [5.18, 0.926, 9.772], [10.488, 4.592, 6.928], [1.016, 7.548, 5.518], [9.962, 3.822, 9.886], [3.54, 8.05, 6.146], [9.413, 3.357, 7.072], [8.209, 5.609, 14.251], [7.549, 2.071, 15.577], [0.295, 0.471, 8.13], [9.827, 2.826, 11.137], [10.304, 8.426, 6.186], [2.133, 0.079, 12.03], [1.853, 0.997, 6.091], [0.832, 7.206, 12.611], [8.333, 5.748, 12.668], [2.6, 1.604, 12.065], [6.108, 4.334, 16.882], [10.2, 2.249, 12.593], [9.912, 2.078, 6.204], [6.963, 6.157, 6.148], [7.164, 4.452, 14.58], [0.885, 4.495, 9.403], [3.625, 4.202, 6.249], [1.872, 6.428, 7.649], [1.255, 5.654, 12.815], [7.627, 8.485, 9.529], [2.084, 7.986, 11.958], [5.851, 4.572, 9.843], [8.938, 9.616, 15.414], [3.558, 1.579, 8.018], [3.666, 2.724, 5.56], [5.148, 2.797, 15.072], [4.961, 9.815, 9.576], [3.628, 9.325, 10.323], [4.324, 0.111, 5.944], [2.386, 6.914, 6.165], [5.187, 4.408, 6.617], [7.48, 7.823, 8.051], [8.834, 6.303, 11.256], [4.714, 9.126, 6.489], [2.556, 3.998, 7.473], [10.174, 7.172, 11.472], [6.558, 3.347, 15.608], [3.679, 2.453, 14.63], [1.329, 2.457, 12.574], [6.7, 4.818, 6.994], [1.29, 4.928, 7.885], [7.692, 6.992, 15.01], [8.831, 9.583, 9.485], [6.448, 5.717, 23.452], [1.198, 8.471, 21.692], [1.38, 3.469, 19.301], [1.189, 5.744, 21.5], [9.904, 3.135, 13.946], [3.557, 5.113, 17.237], [9.861, 1.703, 16.827], [4.701, 8.473, 21.68], [4.7, 0.498, 21.495], [6.448, 0.467, 23.448], [0.323, 7.886, 13.992], [2.945, 5.719, 23.446], [9.95, 9.591, 21.989], [8.196, 1.754, 23.085], [9.113, 7.086, 19.508], [8.196, 7.003, 23.082], [1.343, 0.19, 19.317], [5.202, 2.329, 18.645], [3.133, 4.244, 19.82], [4.698, 1.756, 23.079], [4.696, 3.222, 21.69], [4.592, 0.663, 19.306], [6.517, 4.472, 19.87], [9.947, 8.156, 23.517], [1.659, 3.475, 17.266], [8.149, 9.065, 19.147], [6.445, 8.158, 23.504], [4.201, 7.694, 19.563], [4.697, 7.008, 23.074], [0.932, 0.376, 14.973], [6.445, 2.908, 23.513], [5.446, 6.482, 18.54], [1.193, 3.219, 21.689], [9.944, 5.714, 23.452], [8.203, 8.468, 21.692], [9.18, 0.993, 15.02], [9.943, 4.338, 21.982], [9.944, 2.906, 23.51], [4.64, 10.162, 17.486], [9.691, 5.603, 14.922], [8.343, 5.052, 19.252], [2.944, 4.339, 21.982], [10.264, 9.378, 19.738], [2.951, 8.158, 23.503], [0.896, 4.489, 14.288], [9.951, 0.466, 23.461], [9.667, 7.806, 15.583], [8.214, 5.747, 17.455], [2.945, 2.907, 23.509], [2.95, 9.591, 21.978], [8.203, 0.492, 21.504], [4.698, 5.743, 21.497], [8.404, 0.488, 18.472], [1.196, 1.755, 23.081], [2.952, 0.467, 23.446], [7.526, 8.294, 17.527], [1.536, 5.67, 15.853], [6.225, 9.535, 19.815], [4.933, 4.285, 18.62], [6.447, 4.34, 21.984], [8.194, 3.215, 21.689], [1.194, 7.005, 23.081], [0.193, 7.903, 17.304], [8.418, 3.04, 18.435], [8.195, 5.742, 21.5], [0.551, 7.286, 19.112], [2.48, 7.127, 19.888], [1.66, 0.061, 17.358], [1.193, 0.496, 21.5], [10.125, 4.366, 19.904], [6.454, 9.591, 21.978], [6.608, 6.689, 16.799], [3.763, 1.754, 13.167], [3.107, 9.665, 19.849], [4.1, 8.936, 16.704], [2.66, 1.683, 19.42], [3.014, 9.446, 15.631], [9.485, 0.887, 12.999], [9.192, 1.777, 18.19], [3.339, 8.09, 17.714], [10.474, 1.768, 19.176], [5.144, 8.118, 15.996], [1.25, 5.51, 18.314], [2.084, 0.237, 15.897], [2.064, 4.976, 17.08], [2.661, 3.661, 14.623]]}, "structure_after_r2SCAN": {"cell_angstrom": [10.5, 10.5, 29.0], "elements": "O O Si O O O O Si O O O Si O O O Si O Si Si O O O O O O O Si O Si Si O O O Si O O Si O Si O Si O O O O Si O O Si O Si O O O O Si O O Si O O Si Si O O Si Si O Si Si O O O O Hf O O O O O O O O O Hf Hf O Hf Hf O O Hf O Hf O O O Hf O Hf Hf O O O O O O Hf Hf O O O Hf Hf O O Hf O Hf O O Hf O O O Hf O O O O Hf Hf O Hf O O O Hf O O O O Hf Hf O O P O O O P O O O O P P O", "tags": "10001001100001100100101100100110101011111001100111110011100001001111001122121112221222121112211211212121222122111212121122221221111222112111212111111111111111", "positions_angstrom": [[6.33, 9.114, 10.148], [10.329, 9.98, 5.708], [3.38, 1.358, 6.412], [6.757, 5.049, 8.605], [0.941, 9.411, 10.054], [6.169, 8.656, 5.908], [4.841, 9.188, 8.091], [2.217, 9.352, 11.036], [3.569, 1.326, 15.845], [3.032, 5.545, 5.483], [8.821, 7.913, 5.784], [7.364, 7.682, 6.452], [7.902, 3.769, 6.636], [7.99, 7.292, 10.577], [3.169, 2.079, 10.643], [0.332, 0.782, 6.527], [10.494, 8.426, 7.817], [4.189, 2.069, 9.406], [10.331, 9.633, 8.906], [9.469, 2.91, 8.632], [9.055, 4.977, 10.348], [4.723, 3.605, 9.232], [6.041, 4.929, 11.295], [5.322, 0.931, 9.665], [10.488, 4.592, 6.928], [1.016, 7.548, 5.518], [10.014, 3.768, 9.911], [3.54, 8.05, 6.146], [9.413, 3.357, 7.072], [8.547, 5.585, 14.347], [7.916, 1.962, 15.662], [0.295, 0.471, 8.13], [10.056, 2.743, 11.153], [10.304, 8.426, 6.186], [2.132, 0.108, 12.042], [1.853, 0.997, 6.091], [1.06, 7.16, 12.62], [8.44, 5.804, 12.769], [2.773, 1.572, 12.124], [6.454, 4.104, 16.995], [10.437, 2.253, 12.645], [9.912, 2.078, 6.204], [6.963, 6.157, 6.148], [7.557, 4.409, 14.746], [0.898, 4.492, 9.4], [3.625, 4.202, 6.249], [1.872, 6.428, 7.649], [1.604, 5.656, 12.892], [7.665, 8.453, 9.541], [2.227, 7.995, 11.884], [5.865, 4.556, 9.845], [9.314, 9.576, 15.531], [3.558, 1.579, 8.018], [3.666, 2.724, 5.56], [5.557, 2.724, 14.956], [5.023, 9.821, 9.56], [3.646, 9.471, 10.299], [4.324, 0.111, 5.944], [2.386, 6.914, 6.165], [5.187, 4.408, 6.617], [7.48, 7.823, 8.051], [8.953, 6.265, 11.324], [4.714, 9.126, 6.489], [2.556, 3.998, 7.473], [10.362, 7.021, 11.529], [6.916, 3.234, 15.668], [4.051, 2.371, 14.633], [1.575, 2.532, 12.655], [6.7, 4.818, 6.994], [1.29, 4.928, 7.885], [8.084, 6.952, 15.168], [8.826, 9.598, 9.47], [6.963, 5.593, 23.616], [1.713, 8.347, 21.855], [1.875, 3.364, 19.466], [1.705, 5.619, 21.664], [10.151, 3.174, 13.968], [3.977, 5.027, 17.344], [10.289, 1.661, 16.922], [5.217, 8.349, 21.843], [5.216, 0.374, 21.658], [6.964, 0.343, 23.611], [0.606, 7.886, 13.996], [3.461, 5.594, 23.61], [10.466, 9.467, 22.153], [8.711, 1.63, 23.248], [9.598, 6.957, 19.607], [8.712, 6.879, 23.245], [1.857, 0.083, 19.468], [5.707, 2.238, 18.898], [3.629, 4.141, 19.973], [5.213, 1.632, 23.242], [5.212, 3.097, 21.853], [5.106, 0.562, 19.488], [6.991, 4.396, 20.016], [10.463, 8.032, 23.68], [2.164, 3.308, 17.433], [8.667, 8.942, 19.29], [6.961, 8.034, 23.667], [4.645, 7.591, 19.713], [5.213, 6.884, 23.237], [1.376, 0.303, 15.107], [6.961, 2.784, 23.677], [5.875, 6.38, 18.671], [1.709, 3.095, 21.852], [10.46, 5.59, 23.616], [8.719, 8.344, 21.855], [9.568, 0.934, 15.132], [10.458, 4.214, 22.145], [10.46, 2.782, 23.673], [5.102, 10.118, 17.635], [10.074, 5.594, 14.909], [8.823, 4.91, 19.4], [3.46, 4.215, 22.145], [10.793, 9.244, 19.882], [3.466, 8.033, 23.666], [1.259, 4.412, 14.3], [10.466, 0.341, 23.624], [10.053, 7.768, 15.652], [8.573, 5.578, 17.604], [3.46, 2.783, 23.672], [3.466, 9.466, 22.142], [8.718, 0.368, 21.667], [5.214, 5.619, 21.66], [8.949, 0.351, 18.594], [1.711, 1.63, 23.244], [3.467, 0.342, 23.609], [8.031, 8.19, 17.662], [1.88, 5.455, 15.97], [6.756, 9.403, 19.974], [5.397, 4.188, 18.754], [6.963, 4.215, 22.147], [8.709, 3.09, 21.853], [1.71, 6.881, 23.244], [0.623, 7.816, 17.364], [8.891, 2.897, 18.626], [8.71, 5.618, 21.664], [1.019, 7.176, 19.154], [2.92, 7.027, 19.99], [2.144, 0.041, 17.494], [1.708, 0.372, 21.664], [10.621, 4.244, 20.07], [6.97, 9.466, 22.142], [7.046, 6.637, 16.961], [3.982, 1.613, 13.188], [3.619, 9.553, 20.014], [4.562, 8.895, 16.856], [3.166, 1.567, 19.62], [3.481, 9.4, 15.772], [9.822, 0.862, 13.105], [9.69, 1.666, 18.318], [3.798, 8.044, 17.858], [10.99, 1.652, 19.274], [5.608, 8.083, 16.148], [1.678, 5.366, 18.415], [2.541, 0.19, 16.022], [2.495, 4.812, 17.182], [3.027, 3.572, 14.662]]}, "run_times": ["melt and quench of 2 cells with the learned potential PET-MAD, 64 runs (158 atoms): 2,179 to 6,415 s each on 4 vCPUs (AMD EPYC, Intel Xeon).", "r²SCAN relaxation, 128 runs (158 atoms): 103 to 735 s each on 16 vCPUs (AMD EPYC, Intel Xeon).", "HSE06 single point, 4 runs (158 atoms): 361 to 470 s each on 16 vCPUs (AMD EPYC)."]}